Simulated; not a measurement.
{"formula": "MgZrCuAu", "space_group": "F-43m", "property": "orbital make-up of the electronic states", "method": {"name": "r²SCAN, with Löwdin's projections of the states", "program": "our DFT code", "known_error": "In our tests on 61 crystals, our DFT code and VASP agreed within 0.05 eV on a centre and 1 point on a share nine times in ten, but another choice of orbitals often changes a share by 10 to 60% of itself, and typically moves a centre by 0.1 eV, or by 0.3 for an early metal's d and 0.7 for a metal's p."}, "notes": ["Our DFT code projects the states on free atoms' orbitals, made orthogonal by Löwdin's method, and our own script averages over energy, so counts and shares are approximate.", "A shell's centre is the mean energy of the middle 80% of its filled states, over all its element's atoms, and its marks are the means around their 10% and 90% points. Its count includes its share of the bonds, so a formally empty shell has one too.", "Energies are from the Fermi level, and states are counted down to −12 eV, or −17 for Zr 4d. A shell may have gaps between its marks, so its centre is a mean and needn't be a level. Weight in a distant band can pull a mark far out, and the centre too.", "Densities of states are of both spins, and are converged to about 5%, except beside narrow peaks and in dips. Those at the Fermi level are averaged over about 0.1 eV, so beside a steep edge they take in its tail.", "The rest of the states lies in shells that aren't named, such as most elements' outer s, or in no orbital, as between the atoms. Most metals' empty p shells aren't projected on, so their neighbours' counts and shares take in part of that weight.", "These states are calculated without spin–orbit coupling, which would split Au 5d."], "structure": {"cell": {"a": 6.534}, "sites": [["Mg", "4a", 0, 0, 0], ["Zr", "4b", 0.5, 0.5, 0.5], ["Cu", "4c", 0.25, 0.25, 0.25], ["Au", "4d", 0.75, 0.75, 0.75]], "relaxed_in": "r²SCAN", "starting_structure": "a calculated one from the Open Quantum Materials Database"}, "values": {"filled_shells": {"Zr 4d": {"electrons_per_atom": 3.5, "centre_eV": -2.2, "lower_mark_eV": -5.6, "upper_mark_eV": -0.2}, "Cu 3d": {"electrons_per_atom": 9.7, "centre_eV": -2.97, "lower_mark_eV": -3.5, "upper_mark_eV": -2.4}, "Au 5d": {"electrons_per_atom": 9.6, "centre_eV": -5.39, "lower_mark_eV": -5.9, "upper_mark_eV": -4.3}}, "states_at_the_fermi_level_per_eV_per_atom": 0.41, "mean_states_per_eV_per_atom_in_ranges_from_the_fermi_level": {"−1.5 to 0 eV": 0.56, "−0.3 to 0 eV": 0.63, "0 to 0.3 eV": 0.29, "0 to 1.5 eV": 0.35}, "shares_at_the_fermi_level_percent": {"Zr 4d": 59, "Cu 3d": 8, "Au 5d": 4, "the rest": 29}, "states_at_the_fermi_level_per_eV_per_atom_of_its_element": {"Zr 4d": 0.96, "Cu 3d": 0.13, "Au 5d": 0.073}}, "ground_state": {"method": "r²SCAN", "program": "our DFT code", "energy_above_hull_meV_per_atom": 4, "magnetic_order": "none"}, "notes_on_the_results": {"notes": ["Within 1.5 eV of the Fermi level the density of states, per eV and atom and averaged over about 0.1 eV, is highest (0.77) at the upper end of that range. Within 1.5 eV of the Fermi level it is lowest (0.20) at +0.35 eV."]}, "run_times": {"this_property": ["Our DFT code, r²SCAN single point with density of states (4 atoms, 10×10×10 k-mesh, 17×17×17 k-mesh for the density of states): 17 s on 4 vCPUs (AMD EPYC)."]}}